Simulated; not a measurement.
{"formula": "Ag6W3O8(TeO3)4", "space_group": "C2/c", "property": "point defect", "of": {"defect": "interstitial W"}, "method": {"name": "r²SCAN supercell at one k-point, searched from several starting structures in PBEsol, relaxed in VASP, given its energies by single points in our DFT code, corrected for its size, and set against HSE06's band edges", "program": "VASP 6.6.1 for the supercells' structures, with our DFT code for their energies, our DFT code for the band edges and the permittivity, and pydefect 0.10.1 for the correction", "known_error": "This sort of defect wasn't checked systematically, but donors' levels deeper than 0.1 eV were 0.4 eV from measured ones on average, and anion vacancies' 0.6 eV; formation energies were 0.5 eV off for Schottky and Frenkel pairs, nearly all in halides, and a like calculation of neutral oxygen vacancies was 0.8 eV off. All those tests but the oxygen vacancies' had VASP's energies for the supercells, and not our DFT code's. The cells weren't relaxed again in our DFT code, which would usually change the energies only slightly."}, "notes": ["Charges from +6 to −4 were calculated, in a supercell of 132 atoms whose images lie 11.7 Å apart. There, at one mean-value k-point, away from Γ, VASP relaxed 27 defect structures with PBEsol, and then, with r²SCAN, the best at each charge that the defect held. A relaxation stops, often at its first step in the second functional, once it is predicted to gain under 4 meV more in the first or 8 meV in the second, and that gain is counted. One that runs out of steps may have up to 50 meV left. The size correction (after Kumagai and Oba) uses a static permittivity of 17 to 28 by axis.", "By these energies the crystal can't form from O₂ at 1000 K and 1 bar (−1.10 eV for O), so, of the growths that its competing phases allow, the one that needs the least of that gas is taken, whether or not it is the best. These energies put the crystal 10 meV per atom above its competing phases of other formulas, which is within the functional's error, so it is taken as level with them, which narrows the chemical potentials' range or fixes them. From its element at 0 K, whatever else that would form, it costs 6.82 eV less.", "The remaining notes are on the crystal's structure and ground state.", "r²SCAN puts Cu's and Ag's filled d levels too high, so such a compound's gap is typically 0.8 to 1.5 eV too narrow, and can close.", "With spin–orbit coupling a gap in r²SCAN is usually too narrow, so it needn't be nearer the real one than the gap without."], "caution": "Some of these results are doubtful; see the notes after them.", "structure": {"cell": {"a": 29.822, "b": 6.733, "c": 9.532, "beta": 91.77}, "sites": [["Ag", "8f", 0.0289, 0.1014, 0.4054], ["Ag", "8f", 0.1062, 0.15, 0.7025], ["Ag", "8f", 0.1846, 0.1819, 0.9814], ["W", "4e", 0, 0.5645, 0.25], ["W", "8f", 0.1648, 0.3074, 0.344], ["Te", "8f", 0.08, 0.3584, 0.037], ["Te", "8f", 0.2293, 0.3687, 0.6455], ["O", "8f", 0.0296, 0.3053, 0.1482], ["O", "8f", 0.0329, 0.2726, 0.6518], ["O", "8f", 0.0463, 0.4968, 0.8893], ["O", "8f", 0.0828, 0.1156, 0.9465], ["O", "8f", 0.1248, 0.1861, 0.2304], ["O", "8f", 0.1473, 0.4392, 0.8369], ["O", "8f", 0.1499, 0.2374, 0.5163], ["O", "8f", 0.2075, 0.367, 0.1743], ["O", "8f", 0.2091, 0.0567, 0.336], ["O", "8f", 0.2278, 0.4119, 0.4474]], "relaxed_in": "r²SCAN", "starting_structure": "a measured one from the Crystallography Open Database"}, "values": {"host_band_gap_eV": 3.89, "stable_charges": null, "transition_levels": [{"charges": "+6/+2", "above_valence_band_eV": null, "below_conduction_band_eV": null}, {"charges": "+2/+1", "above_valence_band_eV": null, "below_conduction_band_eV": null}, {"charges": "+1/0", "above_valence_band_eV": 2.26, "below_conduction_band_eV": 1.63}], "formation_energy_with_fermi_level_at_valence_band_top_eV": {"+6": -3.91, "+5": -1.73, "+4": 0.47, "+3": 2.72, "+2": null, "+1": 5.84, "0": 8.09}, "formation_energy_with_fermi_level_in_mid_gap_eV": null, "growth_for_these_energies": {"chemical_potentials_from_elements_at_0_K_eV": {"W": -6.82}, "in_equilibrium_with": ["the phases into which the crystal would decompose, in its place", "solid WO₃ from the Materials Project", "solid Ag₁₃O₆Te (structure by analogy)", "solid AgTeO₃ from the Materials Project", "solid Ag₂WTe₄O₁₂ (structure by analogy)"]}, "unpaired_electrons": {"+6": 0, "+2": 0, "+1": 1, "0": 0}}, "ground_state": {"method": "r²SCAN", "program": "our DFT code", "energy_above_hull_meV_per_atom": 10, "magnetic_order": "none"}, "notes_on_the_results": {"notes": ["Aligned by the mean electrostatic potential, HSE06's valence-band top lies 0.78 eV below r²SCAN's, and its conduction-band bottom 0.37 eV above r²SCAN's, whose gap is 2.73 eV with the supercell's settings. These values leave out spin–orbit coupling, which narrows the ground state's gap by 0.11 eV. Unless it is said below, a deep level stays put while those edges move, so its depth changes by that edge's shift.", "The formation energies and levels are from single points in our DFT code with r²SCAN, at the same k-point, on the structures that VASP relaxed: the perfect cell's and the defect's at charges of +6, +5, +4, +3, +2, +1, 0, −1, −2, −3 and −4. The elements' energies are our DFT code's too, as the chemical potentials are. The structures, the spins, the orbitals that decide which states count and the relaxation that follows a capture are VASP's. So are r²SCAN's own gap and band edges above.", "At a charge of +6, it has 5 O at 1.76 to 1.99 Å, and one O atom has moved 1.4 Å towards it. At a charge of +1, with one unpaired electron and 59% of the atoms' spin on one W, it has 3 O at 1.74 to 1.90 Å, and one Ag atom has moved 1.9 Å away from it. At a charge of 0, it has 3 O at 1.75 to 1.92 Å, and one Ag atom has moved 1.8 Å away from it. At a charge of −2, it has 3 O at 1.83 to 2.08 Å, and 2 O atoms have moved 1.5 to 1.6 Å off their sites. At a charge of −4, it has 2 O at 1.83 to 1.89 Å, and one Te atom has moved 1.7 Å off its site.", "At a charge of +2 it or the atoms near it can rearrange, but the best such structure that was found misses being stable by 0.18 eV where it comes nearest: it has 3 O at 1.73 to 1.87 Å, and one Ag atom has moved 1.8 Å away from it.", "The following capture's numbers are only for information, and aren't settled, since the energy of one of its two charges isn't. At a charge of +2 the defect can capture an electron from the conduction-band bottom, which frees 2.12 eV. The atoms then move, and give 1.25 eV to phonons, so the emission peaks at 0.87 eV. Of that relaxation, 0.17 eV is the correction for the cell's size, mostly for the ions' polarisation beyond it. The motion and its forces are only those within the cell. By the forces that set off that motion, the phonons' mean energy is 34 meV, and so the Huang–Rhys factor is 37. That makes the band 0.49 eV wide at half its height in the cold, and 0.64 eV at 300 K. The two states' parabolas cross 0.15 eV up, which is the classical barrier to capture without light. Any error in HSE06's gap passes into these energies. This capture is at the level (+2/+1), 1.77 eV above the valence-band top and 2.12 eV below the conduction-band bottom. That isn't among the levels above, since the state at a charge of +2 misses being stable by 0.18 eV where it comes nearest. In that state, it has 3 O at 1.73 to 1.87 Å, and one Ag atom has moved 1.8 Å away from it. Stiff modes rule the phonons' mean energy, and far softer ones may rule the atoms' motion, so that Huang–Rhys factor can't be trusted. This isn't the light of a transition within W's own d or f shells, which wasn't calculated. In our tests in GaN, this method's emission peaks were 0.15 to 0.9 eV too low.", "At a charge of +6 and −4 at least one starting structure didn't settle, or rearranged the whole cell, and is left out. Where W has a partly filled d or f shell, its levels are less sure, since r²SCAN misplaces such a shell. At a charge of +6 the correction for the cell's size is 2.4 eV. It takes the charge as a point, and hasn't been tested here at so high a charge, so what rests on that state is less sure than usual.", "At a charge of −2, but for the move of the conduction-band bottom to HSE06's, electrons are bound hardly more deeply than in the perfect crystal, if at all, and may lie on the host. So that charge isn't counted. The closed shell at a charge of +2 came out unstable beside a stable open one, from whose structure it wasn't started. So a lower form or spin of it may have been missed, and its energy and levels aren't settled. That charge may be the lowest in mid-gap, so the energy there isn't settled. Whether a charge more negative than 0 is stable isn't known, since that turns on an energy that this method can't give.", "These numbers aren't settled, and are only for information. The charges that came out stable are +6, +1, 0, −2 and −4. With the Fermi level at the valence-band top, the formation energy came out at 4.07 eV at a charge of +2, 10.95 eV at −1, 13.66 eV at −2, 16.85 eV at −3 and 19.70 eV at −4. Counted from the valence-band top, the runs put the level (+6/+1) at 1.95 eV, the level (0/−2) at 2.79 eV and the level (−2/−4) at 3.02 eV. In mid-gap the formation energy came out at 7.75 eV.", "With the Fermi level less than 0.65 eV above the valence-band top its energy is below zero, so it would form until it had pushed the Fermi level back.", "The size correction reaches 2.4 eV, so the energy at a charge of +6 and +5 is less sure. Each charge's spin was chosen at a k-point that splits degenerate levels, and in PBEsol unless another came close there, so a higher one may be the true one. Only its likeliest places were calculated, so a lower one may have been missed. Only the nearest neighbours are listed, so longer bonds may be left out. In such a compound of W, HSE06's gap may be too wide as well as too narrow, and the levels' depths err with it. The edges' error also passes into the formation energies of charged states, and of those with a shallow or localised carrier.", "The remaining notes are on the crystal's structure and ground state.", "The ground state's band edges weren't searched for again with spin–orbit coupling, so its gap with that may be too wide."]}, "run_times": {"this_property": ["Our DFT code, r²SCAN single point (66 atoms, 15 k-points): 19 s on 16 vCPUs (AMD EPYC).", "Our DFT code, HSE06 single point with band energies (66 atoms, 6 k-points, bands at 5 k-points): 8.6 min on 32 vCPUs (AMD EPYC).", "Our DFT code, r²SCAN single point with band energies (66 atoms, 25 k-points, bands at 4 k-points): 22 s on 16 vCPUs (AMD EPYC).", "Our DFT code, r²SCAN DFPT Γ-point phonons, permittivity and Born charges with their ground state (66 atoms, 25 k-points, further k-points of its own for the field's response): 34 min on 16 vCPUs (AMD EPYC).", "pydefect, finite-size charge corrections, 40 runs: 2 to 4 s each on 4 vCPUs, summing to 1.9 min.", "Our DFT code, r²SCAN single point, 12 runs (1 k-point): from 58 s (132 atoms) to 6.6 min (133 atoms, spin-polarised, charged cell) on 4 vCPUs (Intel Xeon), summing to 44 min.", "Its runs, timed or not, include those on the perfect crystal, and any on an element, but not those behind its hull of competing phases."]}}